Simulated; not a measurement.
{"fragment": "Pt(CH3)2(cod)", "formula": "PtC10H18", "abbreviations": {"cod": "1,5-cyclooctadiene, C8H12"}, "face": "PtSi(011)", "about": "Part of a network of reactions for the thermal atomic layer deposition of PtSi on itself. The slab was cut from the crystal at rev-vdW-DF2's lattice (a = 5.657, b = 3.626, c = 5.967 Å), and is 8.2 Å thick, with its lowest 50% of atoms held and Si outermost. In rev-vdW-DF2 it had the lowest surface energy of 37 endings of 9 low-index faces that aren't polar, each in its smallest cell, at chemical potentials midway between those of the film's equilibria with its two neighbouring solids. In rev-vdW-DF2's tests of this slab with Cl, CO and an adatom, a finer k-mesh than the energies' moved an energy of adsorption by up to 0.02 eV (1.4%), and more held layers by 0.11 eV (9.7%), where the percentages are of those energies' mean size.", "method": "Plane-wave PAW DFT. rev-vdW-DF2 made the structures and vibrations, from starts that learned potentials proposed, and r²SCAN+rVV10, optB88-vdW and RPBE are single points on those structures. optB88-vdW is close kin to rev-vdW-DF2, so their agreement shows little, and RPBE has no dispersion, so it binds large fragments too weakly. A star marks what is adsorbed. Each fragment is alone in its cell on a clean face, where a film that grows is crowded and rough. Energies are electronic, with no zero-point energy unless they say so. The slab is Pt48Si48, with its lowest 48 atoms held, in a cell of 1.58 nm² by 27.5 Å, with a dipole correction. Its k-mesh is 2×2 shifted for structures and 2×2 shifted for energies, which are extrapolated from a Gaussian smearing of 0.2 eV. Each energy had a search for lower electronic states. rev-vdW-DF2's also tested for a magnet, and the other methods have spin only where it found one. Free molecules and solids were relaxed in rev-vdW-DF2 too, in cells and meshes of their own, and each method has one cutoff for them and the slab. Atoms count as bonded within 1.22 times the sum of their covalent radii plus 0.1 Å, and hollows of different stacking aren't told apart. Wavenumbers are with the slab held still, so by the reduced mass the stretch of a bond to one of its atoms is too low, by up to about half where that atom is much the lighter.", "search": "The learned potential PET-MAD relaxed 112 starts, which were made by bringing the free molecule down onto the face, and as that could put its centre on the slab, 72 more that were docked. It then tried 96 changes to the lowest. Another learned potential relaxed 144 more starts. DFT relaxed 4 of the proposed structures.", "known_errors": ["Against 9 binding energies of H, O and small molecules on Ru, Rh and Ir, derived from measurements, the mean absolute error was 0.33 eV (29% of the mean size) in rev-vdW-DF2, 0.49 (43%) in r²SCAN+rVV10, 0.33 (29%) in optB88-vdW and 0.29 (25%) in RPBE. In rev-vdW-DF2, all of them were too strong. RPBE's error is mostly that of NH₃ and two alkanes, which it binds too weakly or not at all. In rev-vdW-DF2, 7 differences between them of over 0.2 eV (0.61 on average) were 25% off, and 100% had the right sign. So rev-vdW-DF2 missed our pass mark (0.2 eV and 25%, with differences under 50% off and 85% right in sign). Trends between faces are barely tested. No measured case had a halogen, a precursor or a large ligand, or was on Mo or a compound.", "In all 26 whole reactions that were checked against tabulated enthalpies (of metal halides, carbonyls and RuO₄), all four methods put the way from the gaseous precursor to the film too far uphill, by a mean 1.6 to 1.9 eV a molecule (47% to 57% of the mean size). Their spread doesn't show this error, and how it's shared among the steps is unknown.", "A random 75 early fragments were searched again, about three times as hard and from another seed. In rev-vdW-DF2 that found a state over 0.1 eV lower (3% of a mean formation energy) in 6 of them, by at most 0.8 eV. The larger ones among them had had about 50 to 65 starts on PET-MAD, where later ones have 112."], "first_starts_that_became_something_else_on_PET-MAD": {"Pt(CH3)(cod)* + CH3*": 42, "Pt(cod)* + 2 CH3*": 1}, "adsorption_energy_eV": {"reaction": "Pt(CH3)2(cod)(g) → Pt(CH3)2(cod)*", "rev-vdW-DF2": -2.03, "r²SCAN+rVV10": -2.5, "optB88-vdW": -2.13, "RPBE": -0.22, "range": "2.28 eV, 133% of their mean size (0.47 eV without RPBE)", "signs": "agree"}, "formation_energy_eV": {"reaction": "Pt(solid) + 10 CH4(g) → Pt(CH3)2(cod)* + 11 H2(g)", "rev-vdW-DF2": 7.89, "r²SCAN+rVV10": 8.54, "optB88-vdW": 7.74, "RPBE": 11.03, "range": "3.29 eV, 37% of their mean size (0.80 eV without RPBE)", "signs": "agree"}, "desorption": {"about": "Whole, by detailed balance with an ideal gas, assuming that every collision sticks with no barrier, on 15 sites a nm². It may react sooner. The adsorbate's atoms vibrate harmonically on a rigid slab, with imaginary modes and those under 50 cm⁻¹ raised to that, which understates the entropy of what is loosely bound.", "°C": [200, 300, 400], "rev-vdW-DF2_zero_point_change_on_adsorbing_eV": -0.0, "free_energy_of_adsorption_at_10_Pa_eV": {"rev-vdW-DF2": [-0.58, -0.28, 0.02], "r²SCAN+rVV10": [-1.04, -0.75, -0.45], "optB88-vdW": [-0.68, -0.38, -0.09]}, "log10_rate_constant_per_s": {"rev-vdW-DF2": [-2.5, 1.2, 3.7], "r²SCAN+rVV10": [-7.5, -3.0, 0.2], "optB88-vdW": [-3.6, 0.3, 2.9], "range": [5.0, 4.2, 3.5]}, "unbound_at_this_structure_or_too_weakly_bound_for_a_rate_in": ["RPBE"]}, "in_rev-vdW-DF2": {"bonded": "Pt to 1 Si; C to 1 Si", "bonds_to_the_slab_Å": {"Pt1–Si(s)": [2.27], "C10–Si(s)": [1.91]}, "own_bonds_Å": {"Pt1–C2": 2.11, "Pt1–C6": 2.15, "Pt1–C12": 2.18, "C10–C12": 1.54, "C12–C14": 1.54, "C14–C17": 1.55, "Pt1–C20": 2.33, "C17–C20": 1.51, "Pt1–C22": 2.34, "C20–C22": 1.39, "C22–C24": 1.51, "C10–C27": 1.54, "C24–C27": 1.53}, "bader_charge_e": -1.1, "bader_charges_e": {"Pt1": -0.1, "C2": -0.07, "C6": -0.18, "C10": -0.64, "C12": -0.12, "C14": 0.05, "C17": 0.05, "C20": -0.06, "C22": -0.07, "C24": 0.04, "C27": 0.04}, "work_function_eV": {"clean": 5.07, "with_it": 4.48}, "largest_move_of_a_slab_atom_Å": 0.09, "wavenumbers_cm-1": "38 46 56 105 109 128 139 160 165 181 190 201 218 226 240 248 312 339 348 403 452 477 495 544 613 645 676 728 741 764 785 794 806 821 838 853 864 940 955 972 989 1000 1051 1064 1090 1099 1134 1147 1169 1190 1199 1217 1226 1253 1266 1302 1311 1329 1348 1373 1386 1398 1404 1408 1414 1430 1437 1460 1519 2832 2881 2884 2888 2896 2916 2933 2942 2943 2964 2966 2969 2986 2988 3029 3044 3049 3054", "poses_and_their_eV_above_it_on_the_structures_mesh": [["Pt to 1 Si; C to 1 Si", 0.0], ["Pt to 1 Si; C to 1 Si", 0.06]], "structure_Å": "Pt1 0.00 0.00 1.98; C2 0.28 1.91 2.85; H3 1.20 2.36 2.46; H4 0.38 1.73 3.93; H5 -0.58 2.55 2.64; C6 2.14 -0.21 2.07; H7 2.47 -0.06 3.11; H8 2.42 -1.22 1.74; H9 2.67 0.52 1.43; C10 -2.90 -1.13 1.82; H11 -4.00 -0.92 1.85; C12 -2.15 0.12 2.31; H13 -2.55 0.98 1.75; C14 -2.37 0.39 3.81; H15 -2.15 1.46 3.99; H16 -3.43 0.25 4.08; C17 -1.47 -0.44 4.75; H18 -2.02 -1.30 5.17; H19 -1.18 0.17 5.62; C20 -0.20 -0.96 4.10; H21 0.74 -0.64 4.54; C22 -0.14 -2.00 3.18; H23 0.86 -2.41 2.98; C24 -1.25 -2.92 2.75; H25 -1.24 -3.78 3.45; H26 -0.97 -3.36 1.77; C27 -2.69 -2.40 2.67; H28 -3.31 -3.22 2.27; H29 -3.09 -2.21 3.68; Si(s) -0.07 1.10 0.00; Si(s) -2.52 -1.43 -0.02"}, "run_times": ["a search for a fragment's poses with the learned potential PET-MAD (125 atoms): 1,815 s on 16 vCPUs (Intel Xeon).", "relaxations with a learned potential, and not DFT (125 atoms): 31 s on one shared H100.", "rev-vdW-DF2 relaxation of a slab, 5 runs (96 to 125 atoms): 43 to 1,172 s each on 16 vCPUs (AMD EPYC, Intel Xeon).", "rev-vdW-DF2 single point on a slab, with a search for lower electronic states, 3 runs (96 to 125 atoms): 36 to 480 s each on 16 vCPUs (AMD EPYC, Intel Xeon).", "r²SCAN+rVV10 single point on a slab, with a search for lower electronic states, 2 runs (96 to 125 atoms): 139 to 170 s each on 16 vCPUs (AMD EPYC).", "optB88-vdW single point on a slab, with a search for lower electronic states, 2 runs (96 to 125 atoms): 39 to 63 s each on 16 vCPUs (AMD EPYC, Intel Xeon).", "RPBE single point on a slab, with a search for lower electronic states, 2 runs (96 to 125 atoms): 25 to 41 s each on 16 vCPUs (AMD EPYC).", "rev-vdW-DF2 force constants of an adsorbate by finite differences in the DFT code, 5 runs (125 atoms): 902 to 2,978 s each on 16 vCPUs (AMD EPYC, Intel Xeon)."]}